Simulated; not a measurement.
{"formula": "Y(BH4)3", "space_group": "Fm-3c", "property": "point defect", "of": {"defect": "interstitial H"}, "method": {"name": "HSE06 supercell at one k-point, with the atoms held where r²SCAN left them after a search in PBEsol, and corrected for its size", "program": "VASP 6.6.1, with our DFT code for the band gap and the permittivities, and pydefect 0.10.1 for the correction", "known_error": "Hydrogen's levels were 0.09 eV from measured ones on average in eight semiconductors, though in wide gaps it came out deep where a shallow state is also seen."}, "notes": ["Charges from +1 to −1 were calculated, in a supercell of 128 atoms whose images lie 11.0 Å apart. There, at one mean-value k-point, away from Γ, VASP relaxed ten defect structures with PBEsol, and then, with r²SCAN, the best at each charge that the defect held. A relaxation stops, often at its first step in the second functional, once it is predicted to gain under 4 meV more in the first or 8 meV in the second, and that gain is counted. One that runs out of steps may have up to 50 meV left. The size correction (after Kumagai and Oba) uses a static permittivity of 5.0.", "Only its likeliest places were calculated, so a lower one may have been missed. Only the nearest neighbours are listed, so longer bonds may be left out.", "The remaining notes are on the crystal's structure and ground state.", "The gap in r²SCAN is typically 20 to 30% too narrow, by our tests."], "caution": "Some of these results are doubtful; see the notes after them.", "values": {"host_band_gap_eV": 5.89, "stable_charges": [1, -1], "transition_levels": [{"charges": "+1/-1", "above_valence_band_eV": 4.63, "below_conduction_band_eV": 1.27}]}, "structure": {"cell": {"a": 10.993}, "sites": [["Y", "8b", 0, 0, 0], ["B", "24c", 0.25, 0, 0], ["H", "96i", 0, 0.0927, 0.1886]], "relaxed_in": "r²SCAN", "starting_structure": "a calculated one from the Open Quantum Materials Database"}, "ground_state": {"method": "r²SCAN", "program": "our DFT code", "energy_above_hull_meV_per_atom": 0, "magnetic_order": "none"}, "notes_on_the_results": {"notes": ["VASP then ran HSE06 on three of the defect's structures and on the perfect cell, with the atoms held. Those are the states that were stable in r²SCAN or might become so, and the hybrid hasn't tested any other charge. The valence-band top is the perfect cell's highest level, moved by r²SCAN's step from its k-point to the true top, and the gap of 5.9 eV is HSE06's by our DFT code.", "As the Fermi level rises through the gap, the defect's charge goes from +1 to −1. (+1/−1) lies 4.63 eV above the valence-band top and 1.27 eV below the conduction-band bottom. It takes more than one electron at once (negative U), and there the charge 0 lies 0.16 eV higher.", "Counting from the valence-band top, the study from r²SCAN's energies, in the same gap, has (+1/−1) at 4.57 eV.", "At a charge of −1, it has 1 B at 1.36 Å and 1 Y at 2.02 Å. At a charge of +1, it has 1 H at 0.76 Å, and one B atom has moved 1.4 Å away from it.", "HSE06 often makes so wide a gap too narrow, by a few tenths of an eV or, in the widest, by over 2 eV, so levels may lie further from one edge or both than is given, and one just inside the true gap may be missed."]}, "run_times": {"this_property": ["Our DFT code, r²SCAN single point (32 atoms, 3×3×3 k-mesh): 4 s on 4 vCPUs (AMD EPYC).", "Our DFT code, HSE06 single point (32 atoms, 16 k-points): 14 s on 16 vCPUs (Intel Xeon).", "Our DFT code, r²SCAN single point with band energies (32 atoms, 4×4×4 k-mesh, bands at 4 k-points): 4 s on 4 vCPUs (AMD EPYC).", "Our DFT code, r²SCAN DFPT Γ-point phonons, permittivity and Born charges with their ground state (32 atoms, 3×3×3 k-mesh, further k-points of its own for the field's response): 15 s on 16 vCPUs (AMD EPYC).", "pydefect, finite-size charge corrections, 12 runs: 2 to 4 s each on 4 vCPUs, summing to 27 s.", "Its runs, timed or not, include those on the perfect crystal, and the semilocal search for the defect's structures."]}}